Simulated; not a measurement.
{"formula": "NaMn(SO4)2", "space_group": "C2/m", "property": "magnetic ordering temperature, exchange couplings and magnons", "method": {"name": "r²SCAN+U (U = 1.7 eV on Mn) fit to collinear orders' energies, with a classical Monte Carlo", "program": "The DFT code and UppASD 6.0.2", "known_error": "On oxides and fluorides with a U it was mostly too low, and came within a quarter of the measured ordering temperature for 7 of 9 in our first test but only 1 of 11 in a second, where it gave 0.1 to 2 times the measured one, and it was far too high for a ferromagnetic iodide."}, "notes": ["These values belong to the calculated collinear order, which may well not be the real one, and another order would have others.", "The couplings are from the energies of collinear orders, with the relaxed crystal held. 10 runs were made, in cells of up to 24 atoms. The k-meshes have 30 to 45 points.", "They are fitted to E = −Σ J e·e over pairs of unit vectors, so a positive J favours parallel spins. There are 5 couplings, out to 8.9 Å, which take in those of longer bonds. The fit has no separate term for 3 bonds within that reach, the shortest at 7.80 Å, so their couplings are either missing or taken in by others. They have as many terms as there are energies, so nothing tests the fit.", "The model leaves out anisotropy, which can hold a collinear order against a small gain.", "The Curie–Weiss temperature is much rougher than an ordering temperature, and can have the wrong sign where couplings compete.", "A coupling's neighbours are the number of such pairs that an atom of its first site has, on average.", "With the same couplings, quantum spins S would have mean-field and Curie–Weiss temperatures (S + 1)/S times as large as these classical ones.", "With a U the couplings and magnons may still be too strong. Classical spins order too low, which can hide that in the temperature.", "The remaining notes are on the crystal's structure and ground state.", "In our tests on oxides, the gap in r²SCAN with a U missed measured ones by 0.5 eV on average, and was about as often too wide as too narrow.", "r²SCAN+U can choose the wrong magnetic order, or give one to a crystal that really has none."], "caution": "Some of these results are doubtful; see the notes after them.", "values": {"neel_temperature_K": null, "mean_field_temperature_K": null, "curie_weiss_temperature_K": -11, "model_keeps_the_order": false, "magnon_bandwidth_meV": null, "mean_spins_with_what_they_induce_μB": {"Mn": 4.0}, "chief_couplings": [{"pair": "Mn–Mn", "distance_Å": 4.71, "neighbours": 4, "spins": "half opposed", "J_meV": 0.82}, {"pair": "Mn–Mn", "distance_Å": 5.27, "neighbours": 2, "spins": "opposed", "J_meV": -3.08}, {"pair": "Mn–Mn", "distance_Å": 7.12, "neighbours": 2, "spins": "opposed", "J_meV": 0.0}, {"pair": "Mn–Mn", "distance_Å": 8.3, "neighbours": 4, "spins": "half opposed", "J_meV": 0.0}, {"pair": "Mn–Mn", "distance_Å": 8.86, "neighbours": 4, "spins": "parallel", "J_meV": 0.0}]}, "structure": {"cell": {"a": 7.802, "b": 5.271, "c": 7.117, "beta": 93.98}, "sites": [["Na", "2a", 0, 0, 0], ["Mn", "2c", 0, 0, 0.5], ["S", "4i", 0.3638, 0, 0.7257], ["O", "4i", 0.2391, 0, 0.5541], ["O", "4i", 0.2819, 0, 0.9006], ["O", "8j", 0.0273, 0.2702, 0.2897]], "relaxed_in": "r²SCAN+U (U = 1.7 eV on Mn)", "starting_structure": "a calculated one, made by putting other elements into a structure from the Materials Project or the Crystallography Open Database and relaxing it with the learned potential PET-OMat"}, "ground_state": {"method": "r²SCAN+U", "program": "dft", "energy_above_hull_meV_per_atom": 0, "magnetic_order": "antiferromagnetic"}, "notes_on_the_results": {"notes": ["All of one atom's couplings add up to: Mn +6.16 meV. In such a sum each counts as positive where it favours this order. In the model, parallel spins lie 4.5 meV per spin above this order, with the structure held.", "Cooled in UppASD, the model ends in a spiral or canted state, 0.11 meV per spin below this order. That gain is 3.4% of the cooled state's energy. In that state the Mn–Mn pairs at 4.71 Å that are opposed in this order have a mean cosine of +0.18, and the Mn–Mn pairs at 4.71 Å that are parallel in this order have a mean cosine of +0.12.", "In a classical Monte Carlo (UppASD) the cooled state orders at 3.5 K, against 25 K in mean field. Since that state isn't the collinear order that was calculated, neither of its temperatures is given as a value. In one direction its order has next to no stiffness, since its layers or chains are hardly coupled or since couplings cancel, and a lone layer or chain of such spins never quite orders. So the Monte Carlo's figure is only an estimate: the temperature at which the order spreads across the finite sample that was simulated, or across one of its layers. Whether and where the real crystal orders would depend on its anisotropy and on quantum fluctuations, which are left out."]}, "run_times": {"this_property": ["r²SCAN+U single point, 4 runs (24 atoms, spin-polarised): from 11 s to 16 s (both of those: 32 k-points) on 16 vCPUs, summing to 52 s.", "r²SCAN+U single point, 6 runs (24 atoms, spin-polarised): from 26 s to 35 s (both of those: 36 k-points) on 4 vCPUs (Intel Xeon), summing to 3.0 min.", "UppASD, classical Heisenberg Monte Carlo temperature scan with the model's ground state (2 spins and 16 couplings per cell, supercells of some thousands of spins): 2.5 min on 16 vCPUs (AMD EPYC).", "Together these used 66 vCPU-minutes."]}}